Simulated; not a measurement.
{"formula": "Sc4SbN3", "space_group": "P6_3/mmc", "property": "phonon spectrum", "method": {"name": "harmonic phonons by finite displacements in r²SCAN", "program": "The DFT code for the forces and phonopy 4.13 for the interpolation, with our own scripts for the force constants and sums", "known_error": "In our tests on crystals that r²SCAN makes metals without moments, the entropy at 298 K was typically 2% from the measured one and at worst 13% too low (13 crystals), the highest optical frequency at Γ, without any longitudinal shift, typically 4% and at worst 14% (14), and the zone's boundary wasn't tested."}, "notes": ["The force constants are from frozen waves at 4 distinct wavevectors, on a superlattice that is at least 6 Å across. The softest waves were calculated again with more k-points.", "The electrons are smeared by 0.15 eV, which weakens any anomaly that comes from the Fermi surface.", "On a superlattice under 10 Å across the displacements may be off by 5% or more, since it has few of the long waves on which they rest.", "The sums over the modes are given whether or not the crystal survives to each temperature, and leave out anharmonicity, thermal expansion and the electrons' part.", "The k-points can move a metal's low modes far: in our tests a denser mesh raised one by half in one metal, and made a large imaginary one real in another.", "An instability that the Fermi surface causes between the calculated wavevectors could be missed, as could a weak one to a uniform strain.", "The Debye temperature is that of a Debye spectrum with the same mean frequency, and can lie far from the usual one, which rests on the sound waves.", "The dispersion's lines are in the reciprocal axes of the conventional cell, and run from Γ up to the wave that doubles the primitive cell. A point with * is interpolated, which is least sure for the lowest branches, and can make a real mode imaginary. On a superlattice under 10 Å across, a low mode with * can be off by half or more, as one was in our test of HfVGe.", "The values leave out spin–orbit coupling."], "structure": {"cell": {"a": 3.267, "c": 24.265}, "sites": [["Sc", "4e", 0, 0, 0.1533], ["Sc", "4f", "1/3", "2/3", 0.0511], ["Sb", "2c", "1/3", "2/3", 0.25], ["N", "2a", 0, 0, 0], ["N", "4f", "1/3", "2/3", 0.6085]], "relaxed_in": "r²SCAN", "starting_structure": "a calculated one from the Open Quantum Materials Database"}, "values": {"has_imaginary_modes": false, "highest_frequency_cm-1": 564, "optical_frequencies_at_gamma_cm-1": [56, 56, 57, 57, 86, 86, 99, 102, 127, 127, 129, 129, 164, 185, 185, 185, 185, 209, 226, 226, 226, 226, 228, 286, 292, 380, 384, 402, 405, 440, 440, 441, 441, 450, 450, 452, 452, 465, 465, 466, 466, 482, 484, 562, 562], "frequencies_at_zone_boundary_cm-1": {"A": [29, 29, 29, 29, 51, 51, 76, 76, 76, 76, 127, 127, 127, 127, 141, 141, 184, 184, 184, 184, 218, 218, 225, 225, 225, 225, 287, 287, 379, 379, 403, 403, 440, 440, 440, 440, 448, 448, 448, 448, 465, 465, 465, 465, 480, 480, 561, 561], "M": [92, 93, 140, 140, 140, 141, 206, 208, 216, 219, 221, 224, 240, 240, 242, 244, 257, 259, 263, 263, 270, 273, 314, 314, 316, 317, 336, 337, 372, 375, 432, 433, 441, 441, 443, 443, 444, 445, 456, 457, 463, 463, 517, 518, 518, 521, 563, 564], "L": [93, 93, 139, 139, 140, 140, 207, 207, 218, 218, 223, 223, 240, 240, 243, 243, 258, 258, 263, 263, 272, 272, 315, 315, 316, 316, 336, 336, 373, 373, 432, 432, 441, 441, 443, 443, 444, 444, 456, 456, 463, 463, 517, 517, 520, 520, 564, 564]}, "dispersion_cm-1": {"(ζ, 0, 0)": {"ζ = 0": [0, 0, 0, 56, 56, 57, 57, 86, 86, 99, 102, 127, 127, 129, 129, 164, 185, 185, 185, 185, 209, 225, 225, 226, 226, 228, 286, 292, 380, 384, 402, 405, 440, 440, 441, 441, 450, 450, 452, 452, 465, 465, 466, 466, 482, 484, 562, 562], "ζ = 1/4*": [81, 81, 107, 111, 118, 124, 155, 156, 160, 164, 180, 181, 200, 204, 215, 215, 227, 231, 238, 241, 245, 245, 270, 272, 285, 288, 310, 311, 367, 368, 406, 408, 440, 441, 445, 445, 446, 447, 460, 462, 475, 476, 485, 487, 514, 515, 530, 530], "ζ = 1/2": [92, 93, 140, 140, 140, 141, 206, 208, 216, 219, 221, 224, 240, 240, 242, 244, 257, 259, 263, 263, 270, 273, 314, 314, 316, 317, 336, 337, 372, 375, 432, 433, 441, 441, 443, 443, 444, 445, 456, 457, 463, 463, 517, 518, 518, 521, 563, 564]}, "(ζ, ζ, 0)": {"ζ = 0": [0, 0, 0, 56, 56, 57, 57, 86, 86, 99, 102, 127, 127, 129, 129, 164, 185, 185, 185, 185, 209, 225, 225, 226, 226, 228, 286, 292, 380, 384, 402, 405, 440, 440, 441, 441, 450, 450, 452, 452, 465, 465, 466, 466, 482, 484, 562, 562], "ζ = 1/3*": [120, 120, 130, 130, 140, 140, 215, 216, 229, 229, 230, 230, 241, 243, 271, 271, 272, 272, 295, 296, 298, 298, 301, 301, 335, 335, 336, 336, 343, 344, 429, 429, 435, 435, 437, 437, 482, 482, 484, 484, 487, 489, 509, 511, 519, 519, 520, 520], "ζ = 1/2": [92, 93, 140, 140, 140, 141, 206, 208, 216, 219, 221, 224, 240, 240, 242, 244, 257, 259, 263, 263, 270, 273, 314, 314, 316, 317, 336, 337, 372, 375, 432, 433, 441, 441, 443, 443, 444, 445, 456, 457, 463, 463, 517, 518, 518, 521, 563, 564]}, "(0, 0, ζ)": {"ζ = 0": [0, 0, 0, 56, 56, 57, 57, 86, 86, 99, 102, 127, 127, 129, 129, 164, 185, 185, 185, 185, 209, 225, 225, 226, 226, 228, 286, 292, 380, 384, 402, 405, 440, 440, 441, 441, 450, 450, 452, 452, 465, 465, 466, 466, 482, 484, 562, 562], "ζ = 1/4*": [14, 14, 24, 44, 44, 67, 67, 77, 83, 83, 121, 126, 126, 128, 128, 157, 185, 185, 185, 185, 212, 225, 225, 225, 226, 226, 286, 290, 380, 382, 402, 404, 440, 440, 440, 440, 449, 449, 451, 451, 464, 464, 465, 465, 480, 482, 562, 562], "ζ = 1/2": [29, 29, 29, 29, 51, 51, 76, 76, 76, 76, 127, 127, 127, 127, 141, 141, 184, 184, 184, 184, 218, 218, 225, 225, 225, 225, 287, 287, 379, 379, 403, 403, 440, 440, 440, 440, 448, 448, 448, 448, 465, 465, 465, 465, 480, 480, 561, 561]}}, "density_of_states": {"bin_width_cm-1": 40, "percent_of_modes": [0, 1, 6, 8, 5, 14, 11, 10, 5, 3, 7, 17, 9, 4, 0]}, "mean_frequency_cm-1": 318, "mean_frequency_by_element_cm-1": {"Sc": 264, "Sb": 120, "N": 456}, "debye_temperature_of_the_mean_frequency_K": 610, "widest_gap_cm-1": 0, "zero_point_energy_meV_per_atom": 59.2, "vibrational_free_energy_meV_per_atom": {"50 K": 59, "100 K": 58, "200 K": 49, "298 K": 33, "600 K": -55, "1000 K": -229}, "vibrational_entropy_J_per_K_mol_atoms": {"50 K": 0.8, "100 K": 4.1, "200 K": 12.4, "298 K": 19.7, "600 K": 35.2, "1000 K": 47.5}, "isochoric_heat_capacity_J_per_K_mol_atoms": {"50 K": 2.2, "100 K": 7.8, "200 K": 16.3, "298 K": 20.2, "600 K": 23.6, "1000 K": 24.4}, "isochoric_specific_heat_at_298_K_J_per_g_K": 0.47, "mean_on_site_force_constant_N_per_m": {"Sc": 200, "Sb": 113, "N": 176}, "rms_displacement_along_one_axis_at_298_K_Å": {"Sc": 0.06, "Sb": 0.073, "N": 0.065}, "rms_displacement_along_one_axis_at_0_K_Å": {"Sc": 0.04, "Sb": 0.035, "N": 0.053}, "rms_displacement_by_axis_at_298_K_Å": {"Sc": {"c": 0.06, "perpendicular to c": 0.06}, "Sb": {"c": 0.061, "perpendicular to c": 0.078}, "N": {"c": 0.067, "perpendicular to c": 0.064}}}, "ground_state": {"method": "r²SCAN", "program": "dft", "energy_above_hull_meV_per_atom": 121, "magnetic_order": "none"}, "notes_on_the_results": {"notes": ["The zone's boundary is listed only where a wave doubles the cell. The softest mode there has 51% of its kinetic energy on Sc, 37% on Sb and 12% on N, and moves the atoms mostly perpendicular to c.", "The spectrum has no gap wider than 6 cm⁻¹."]}, "run_times": {"this_property": ["r²SCAN single point (16 atoms, 288 k-points): 27 s on 4 vCPUs (Intel Xeon).", "r²SCAN single point, 36 runs: from 13 s (16 atoms, 288 k-points) to 7.3 min (32 atoms, 512 k-points) on 16 vCPUs, summing to 46 min.", "phonopy, phonon spectrum and thermal properties from given force constants (16 atoms): 2 s on 4 vCPUs (Intel Xeon).", "phonopy, phonon density of states from given force constants (16 atoms): 1 s on 4 vCPUs (Intel Xeon).", "phonopy, phonon dispersion from given force constants (16 atoms): 1 s on 4 vCPUs (Intel Xeon).", "Together these used 12 vCPU-hours."]}}